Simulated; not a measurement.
{"formula": "Na2BeSnCl6", "space_group": "R3", "property": "electric field gradients and quadrupole couplings", "method": {"name": "r²SCAN+rVV10", "program": "dft", "known_error": "In our tests on 74 crystals, 83 quadrupole couplings of various elements lay typically 10% from the measured ones, and within 25% four times in five, though small ones can be far off."}, "notes": ["The gradients are for atoms at rest. Vzz is the tensor's principal value of largest size. A coupling is the size of eQVzz/h, for the isotope's tabulated quadrupole moment Q (Stone, IAEA, INDC(NDS)-0833, 2021). A site's number counts its element's sites in the structure's order.", "Spin–orbit coupling is left out, which can move the gradients at and beside Sn. In our tests it moved some heavy elements' by next to nothing, and Bi's in Bi₂Se₃ by over half.", "The remaining notes are on the crystal's structure and ground state.", "The gap of a halide in r²SCAN+rVV10 is typically 25 to 35% too narrow, by our tests."], "values": {"sites": {"Na1": {"Vzz_1e21_V_per_m2": 0.137, "asymmetry": 0.0, "isotope": "23Na", "quadrupole_coupling_size_MHz": 0.345, "highest_NQR_line_MHz": 0.173}, "Na2": {"Vzz_1e21_V_per_m2": -0.29, "asymmetry": 0.0, "isotope": "23Na", "quadrupole_coupling_size_MHz": 0.723, "highest_NQR_line_MHz": 0.361}, "Be": {"Vzz_1e21_V_per_m2": 0.97, "asymmetry": 0.0, "isotope": "9Be", "quadrupole_coupling_size_MHz": 1.24, "highest_NQR_line_MHz": 0.618}, "Sn": {"Vzz_1e21_V_per_m2": -10.9, "asymmetry": 0.0}, "Cl1": {"Vzz_1e21_V_per_m2": 10.3, "asymmetry": 0.41, "Vzz_axis": "towards a neighbouring Sn", "isotope": "35Cl", "quadrupole_coupling_size_MHz": 20.4, "highest_NQR_line_MHz": 10.5}, "Cl2": {"Vzz_1e21_V_per_m2": 9.01, "asymmetry": 0.41, "Vzz_axis": "at right angles to c (towards a neighbouring Be)", "isotope": "35Cl", "quadrupole_coupling_size_MHz": 17.8, "highest_NQR_line_MHz": 9.16}}}, "structure": {"cell": {"a": 6.632, "c": 19.976}, "sites": [["Na", "3a", 0, 0, 0], ["Na", "3a", 0, 0, 0.4955], ["Be", "3a", 0, 0, 0.2539], ["Sn", "3a", 0, 0, 0.8095], ["Cl", "9b", 0.0085, 0.6757, 0.4114], ["Cl", "9b", 0.0353, 0.3075, 0.254]], "relaxed_in": "r²SCAN+rVV10", "starting_structure": "a calculated one from the Alexandria database"}, "ground_state": {"method": "r²SCAN+rVV10", "program": "dft", "energy_above_hull_meV_per_atom": 71, "magnetic_order": "none"}, "notes_on_the_results": {"notes": ["By Löwdin's projections, Cl1's p orbital along the axis of Vzz holds 1.70 electrons, and the two across it 1.92 each on average; Cl2's p orbital along the axis of Vzz holds 1.71 electrons, and the two across it 1.88 each on average. These counts move charge from anions to cations, so they compare only between sites with like neighbours, and to about 0.03 electron. In our tests such counts followed large changes of a gradient, but not always those of about 10%."]}, "run_times": {"this_property": ["r²SCAN+rVV10 single point with electric field gradients (10 atoms, 196 k-points): 17 s on 4 vCPUs (AMD EPYC).", "r²SCAN+rVV10 single point (10 atoms, 196 k-points): 18 s on 4 vCPUs (AMD EPYC).", "Together these used 2.3 vCPU-minutes."]}}